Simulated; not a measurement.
{"formula": "GaAl7O12", "space_group": "R-3", "property": "point defect", "of": {"defect": "Si on Al's site", "site": ["Al", "6c", 0, 0, 0.3511]}, "method": {"name": "DD-RSH-CAM supercell at one k-point, with the atoms relaxed from where r²SCAN left them after a search in PBEsol, and corrected for its size, with r²SCAN's changes of energy in a larger supercell of 160 atoms", "program": "VASP 6.6.1, with our DFT code for the band gap and the permittivities, and pydefect 0.10.1 for the correction", "known_error": "Seventeen donors' levels were 0.19 eV from measured ones on average, but the six deeper than 0.1 eV were 0.4 off and the worst 1.7; those tests had no larger supercell and no relaxation in the hybrid."}, "notes": ["Only the nearest neighbours are listed, so longer bonds may be left out. An element's sites are numbered in the order in which the structure lists them.", "In our tests on nine oxides of Zn, Cd or main-group metals, DD-RSH-CAM's gap was always wider than the measured one, by 0.7 eV on average. So this gap may be too wide, and levels may lie nearer one edge or both than is given.", "The remaining notes are on the crystal's structure and ground state.", "The gap in r²SCAN is typically 20 to 30% too narrow, by our tests."], "caution": "Some of these results are doubtful; see the notes after them.", "values": {"host_band_gap_eV": 9.38, "stable_charges": [1, -1], "further_charges_may_be_stable": true, "transition_levels": [{"charges": "+1/-1", "above_valence_band_eV": 8.24, "below_conduction_band_eV": 1.15}]}, "structure": {"cell": {"a": 9.575, "c": 13.056}, "sites": [["Ga", "6c", 0, 0, 0.1435], ["Al", "6c", 0, 0, 0.3511], ["Al", "18f", 0.0017, 0.5011, 0.1475], ["Al", "18f", 0.0024, 0.5004, 0.3514], ["O", "18f", 0.0005, 0.347, 0.7513], ["O", "18f", 0.0025, 0.1565, 0.2523], ["O", "18f", 0.0138, 0.179, 0.5833], ["O", "18f", 0.0139, 0.8276, 0.0815]], "relaxed_in": "r²SCAN", "starting_structure": "an ordered model of a disordered alloy, made by putting other elements into a structure from the Materials Project or the Crystallography Open Database and relaxing it with the learned potential PET-OMat"}, "ground_state": {"method": "r²SCAN", "program": "our DFT code", "energy_above_hull_meV_per_atom": 8, "magnetic_order": "none"}, "notes_on_the_results": {"notes": ["Charges from +1 to −1 were calculated, in a supercell of 80 atoms whose images lie 9.6 Å apart. There, at one mean-value k-point, away from Γ, VASP relaxed 69 defect structures with PBEsol, and then, with r²SCAN, the best at each charge that the defect held. A relaxation stops, often at its first step in the second functional, once it is predicted to gain under 4 meV more in the first or 8 meV in the second, and that gain is counted. One that runs out of steps may have up to 50 meV left. The size correction (after Kumagai and Oba) uses a static permittivity of 9.6 to 12.0 by axis. Each of three sites of Al had its own search through the charges. The numbers here are for the site Al1, on which the defect costs least in r²SCAN, to within 0.05 eV, at a charge of 0.", "VASP then relaxed the perfect cell and four of the defect's structures in DD-RSH-CAM, on the same lattice. The perfect cell's atoms moved by up to 0.01 Å, which gained 0.02 eV, and the defect's structures were given the same moves beforehand. The valence-band top is the perfect cell's highest level, moved by r²SCAN's step from its k-point to the true top. The gap of 9.38 eV is DD-RSH-CAM's by our DFT code on r²SCAN's structure, plus the 0.05 eV by which relaxing widened it at the cell's k-point. DD-RSH-CAM's share of exact exchange falls from 100% at short range to 32% at long range, which is the inverse of the crystal's electronic permittivity, and is half way between at 0.3 Å.", "With r²SCAN, VASP also relaxed the states that are stable or nearly so in a larger supercell, of 160 atoms whose images lie 11.9 Å apart, and corrected them likewise. That changed their energies by −0.04 eV at +1, −0.05 eV at 0 and +0.40 eV at −1. DD-RSH-CAM wasn't run in that cell, and its energies at those charges are given the same changes.", "As the Fermi level rises through the gap, the defect's charge goes from +1 to −1. (+1/−1) lies 8.24 eV above the valence-band top and 1.15 eV below the conduction-band bottom. It takes more than one electron at once (negative U), and there the charge 0 lies 0.19 eV higher.", "Counting from the valence-band top, the study from r²SCAN's energies, in HSE06's gap of 7.4 eV, has (+1/0) at 6.18 eV. That puts (+1/0) 1.22 eV below HSE06's conduction-band bottom. That study's energy at a charge of 0 isn't plain r²SCAN's, whose self-interaction tends to spread a carrier. The trapped electron's energy is taken from its orbital, as calculated in the same structure without that carrier. Not all of that study's levels are settled.", "At a charge of +1, it has 6 O at 1.76 to 1.86 Å, where Al had 6 O at 1.86 to 1.97 Å. At a charge of −1, it has 6 O at 1.69 to 1.88 Å, where Al had 6 O at 1.86 to 1.97 Å.", "The defect's own relaxation in DD-RSH-CAM gained 0.02 eV at +1, 0.02 eV at 0 and 0.04 eV at −1. With self-interaction taken out, the study in r²SCAN traps an electron 1.22 eV from the conduction-band bottom, at a charge of 0. Methods can differ by half an eV or more on such a carrier, even on one structure.", "The following capture's numbers are only for information, and aren't settled, since one of its two states isn't counted as stable. At a charge of −1 the defect can capture a hole from the valence-band top, which frees 8.05 eV. The atoms then move, by 2.8 amu^½ Å in mass-weighted distance, and give 1.56 eV to phonons, so the emission peaks at 6.49 eV. Of that relaxation, 0.32 eV is the correction for the cell's size, mostly for the ions' polarisation beyond it. The motion and its forces are only those within the cell. By the forces that set off that motion, the phonons' mean energy is 73 meV, and so the Huang–Rhys factor is 21. That makes the band 0.79 eV wide at half its height in the cold, and 0.84 eV at 300 K. The two states' parabolas cross 6.8 eV up, which is the classical barrier to capture without light. Any error in DD-RSH-CAM's gap passes into these energies. This capture is at the level (0/−1), 8.05 eV above the valence-band top and 1.33 eV below the conduction-band bottom. That isn't among the levels above, since the state at a charge of 0 misses being stable by 0.19 eV where it comes nearest. In that state, with one unpaired electron and 50% of the atoms' spin on one Ga, it has 6 O at 1.72 to 1.87 Å, where Al had 6 O at 1.86 to 1.97 Å.", "The levels on the other sites are only for information, and are from r²SCAN's energies in the first supercell, counted from HSE06's valence-band top. On Al3 it costs as much in mid-gap, and has (+1/0) at 6.27 eV; (0/−2) unsettled at 7.32 eV; (−2/−3) at 7.35 eV. On Al2 it costs 0.07 eV more in mid-gap, and has (+1/0) at 6.31 eV.", "No starting structure put a second electron into the first one's distortion, so a state with two may lie lower than any here, which would deepen its level or add one."]}, "run_times": {"this_property": ["Our DFT code, r²SCAN DFPT permittivity and Born charges with their ground state (40 atoms, 32 k-points, further k-points of its own for the field's response): 16 s on 16 vCPUs (AMD EPYC).", "Our DFT code, RPA@r²SCAN dielectric matrix at one q-point with its ground state (40 atoms, 4 k-points, 1,442 empty bands, 150 eV screening cutoff): 44 s on 16 vCPUs (AMD EPYC).", "Our DFT code, DD-RSH-CAM single point (40 atoms, 3×3×3 k-mesh): 61 s on 16 vCPUs (AMD EPYC).", "Our DFT code, DD-RSH-CAM's screened stand-in single point with band energies (40 atoms, 3×3×3 k-mesh, bands at 4 k-points): 2.1 min on 16 vCPUs (AMD EPYC).", "Our DFT code, r²SCAN single point (40 atoms, 32 k-points): 21 s on 4 vCPUs (AMD EPYC 7R32).", "Our DFT code, HSE06 single point with band energies (40 atoms, 3×3×3 k-mesh, bands at 4 k-points): 71 s on 16 vCPUs (AMD EPYC 9R45).", "Our DFT code, r²SCAN single point with band energies (40 atoms, 54 k-points, bands at 4 k-points): 31 s on 4 vCPUs (AMD EPYC 7R43).", "Our DFT code, r²SCAN DFPT Γ-point phonons, permittivity and Born charges with their ground state (40 atoms, 32 k-points, further k-points of its own for the field's response): 69 s on 16 vCPUs (AMD EPYC).", "pydefect, finite-size charge corrections, 87 runs: 2 to 3 s each on 4 vCPUs, summing to 3.2 min.", "Its runs, timed or not, include those on the perfect crystal, and the semilocal search for the defect's structures."]}}